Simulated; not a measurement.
{"film": "amorphous In–Ga–Zn oxide (In:Ga:Zn = 4:1:1)", "defect": "one H in an oxygen vacancy", "method": "Plane-wave PAW DFT in VASP 6.6.1, with the potentials In_d, Ga_d_GW, Zn, O and H, at 450 eV, in a periodic amorphous cell of about 72 metal atoms, made self-consistent at the one k-point (¼, ¼, ¼). Each run begins with a rough one in PBEsol, which in a charged cell gives a BRMIX warning, as it starts from neutral atoms. Every run is a single point at a structure that r²SCAN relaxed in our DFT code, in a cell that a learned potential had quenched. A defect's structure is a minimum from a search about one site. It needn't be the lowest there, nor its charge the stable one. The cell has one defect for about 100 O, and a uniform background cancels any charge. Its O are matched to the perfect film's by the least movement, which also names any vacant site, and a distance from the defect is from the nearest of that site and its H. r²SCAN and LAK are meta-GGAs, and HSE06 is a screened hybrid. A shift is a core electron's binding energy, as XPS sees it, less its element's mean in the perfect cell. An initial-state shift has no hole, and is that of the depth of r²SCAN's 1s level, for the metals too. A shift with the hole comes from the cost in total energy of taking an electron from one atom's O 1s, In 3d, Ga 2p or Zn 2p shell and out of the cell, while the valence electrons relax, without spin, and the atoms and the other core electrons are held. That cost less the 1s level's depth is set against its mean over eight O, or two atoms of that metal, drawn at random from the perfect cell, and the difference is added to the initial-state shift. A defect's cell is aligned with the perfect one on the levels of the half of the atoms that lie furthest from the defect. The atoms described are any hydroxyl's O, the nearest metal to any H on metal and, where electrons are trapped, the nearby metal or pair of metals whose spheres gain most s electrons in r²SCAN. Beside an H, those must also match the metals that hold the electrons in our DFT code. If that leaves no O or no metal, the most changed one is added, which is that within 4 Å whose 1s level the defect moves most, up or down. In, Ga and Zn count as bonded to O within 2.65, 2.35 and 2.5 Å, and to H within 2.45, 2.2 and 2.25, and H to O within 1.3.", "film's_making": "The film is modelled by 7 cubic, periodic and stoichiometric cells of 174 atoms, with no surface and no hydrogen of their own. A learned potential cooled each from a melt, at 10 K/ps from 1,900 to 700 K, at no pressure. 1 more of this film's cells was dropped for beginning to crystallise. r²SCAN relaxed the cells to zero pressure, though a cube keeps a shear stress of about 1 GPa, and aged them: it put a vacancy (neutral, and +2) or a proton at each O, or a hydride beside each metal atom, relaxed, undid that and relaxed again, and kept any form that was over 0.04 eV lower with no O–O or metal–metal bond. A wider search can still find lower ones. A sputtered or ALD film isn't made so, and its structure may differ.", "known_errors": "An initial-state shift can have the wrong sign beside a defect: in our first 450 or so defects, r²SCAN's hole added 0.4 to 1.0 eV at a hydroxyl, and took 0.3 to 1.0 eV from a metal with trapped electrons, 0.2 ± 0.1 from a hydride's metal and 0.1 ± 0.2 from an O beside a vacancy. Beside a charged defect that was alone, with no free carriers, the shifts would be roughly 0.2 eV higher for each positive charge and lower for each negative one, which can be 100% of them, and that isn't added. The few drawn atoms leave the zero of the shifts with a hole unsure by about 0.04 eV, or 8% of a shift of 0.5 eV. In five defects' cells, a cutoff of 600 eV or four k-points moved r²SCAN's shifts by at most 0.01 eV, or 2% of their mean size. Between gases, such shifts were within about 5% of those of PySCF with all electrons, though each metal had only two or three gases. No larger cell was tried, and no second code has repeated a film.", "lab_check": "Against hydroxyls' measured O 1s shifts in eight crystalline hydroxides and oxyhydroxides, r²SCAN's were 14% (0.16 eV) off on average, mostly too small, which passes our bar of 25%. LAK's and HSE06's were 12% off. In amorphous InGaZnO₄, ZnGa₂O₄ and ZnAl₂O₄, seven separations of O 1s from a metal's line, less the same in that metal's own oxide, were 92% (0.23 eV) off in r²SCAN, which misses that bar, though the sources themselves scatter by 0.1 to 0.3 eV. The shifts of metal–metal bonds in GaSe and InSe had the right sign and were 33% too small, but are too few for a test. No shift at a vacancy or a hydride was checked.", "series": "XPS shifts: single H atoms in oxygen vacancies in amorphous In–Ga–Zn oxide (In:Ga:Zn = 4:1:1)", "cell": {"name": "cell 6, site 173", "atoms_with_no_defect": "In48 Ga12 Zn12 O102", "side_Å": 13.17, "film's_density_g/cm³": 6.37}, "charge": "−1", "hydrogen_is": "H on metal", "metals_about_the_vacant_site_in_the_perfect_film": "In2GaZn", "atoms_within_4_Å_of_the_defect_or_described_below,_by_their_numbers_in_this_cell,_xyz_in_Å": "the vacant site: 1.69 1.51 -2.25; H 173: 0.00 0.00 0.00; Ga 51: 2.65 0.49 -1.80; In 29: -0.32 -1.19 1.20; In 37: 2.49 1.95 -3.94; O 114: 1.93 1.31 -0.35; In 42: 0.43 2.52 -0.95; O 128: -2.48 -0.02 1.34; O 97: -1.03 -2.65 -0.26; O 108: 0.59 2.67 -4.61; O 166: 1.10 0.00 2.68; O 96: -1.62 2.23 -1.01; O 79: 2.64 -1.29 -2.28; Zn 70: 2.52 0.65 1.39; O 120: 4.08 3.12 -2.96; O 100: -0.81 -0.21 -2.91; O 130: 4.54 0.71 -1.38; O 150: -0.04 4.17 -2.36; O 99: -0.92 2.32 2.06; O 137: 1.24 -0.22 -5.13; O 98: 3.92 0.24 -4.54; O 126: 1.03 -2.86 1.61; In 23: -1.55 -2.18 -2.25; In 5: -2.70 2.06 0.90; O 104: 3.42 -1.05 0.90; Ga 58: 5.12 2.55 -1.36; O 129: 0.92 4.03 0.41; In 21: -1.81 1.36 -3.64; Zn 60: -0.14 1.29 3.57; In 41: 2.66 -1.56 -4.44; O 80: -1.36 -1.92 3.12; O 163: 4.22 3.88 -0.35", "about_this_form": ["A wider search in r²SCAN has since found a lower form at this site and charge.", "In r²SCAN this form's highest filled level lies over the conduction edge or within 0.3 eV of it, so in a larger cell the band may take its electrons.", "Its H is bonded as at charge +1, and metals nearby trap the two further electrons. Except in Ga-rich films with no In, such forms nearly always lie over their site's form at +1 in HSE06, even with the Fermi level at the conduction edge.", "The film doesn't go back once this defect is undone, so its changes include a lasting rearrangement."], "atoms": [{"line": "O 1s of atom 130", "is": "the most changed O within 4 Å", "neighbours_(and_how_many_O_each_metal_has)": "Ga at 1.92 Å (5 O), Ga at 1.95 Å (3 O), In at 2.19 Å (6 O), In at 2.28 Å (6 O)", "from_the_defect_Å": 3.08, "in_the_perfect_film": "Ga at 1.84 Å (5 O), In at 2.09 Å (5 O), In at 2.17 Å (6 O)", "moved_from_there_Å": 0.25, "initial-state_shift_in_r²SCAN_eV": 0.71, "of_which_the_change_from_the_perfect_film_eV": 0.98, "shift_with_the_hole_eV": {"r²SCAN": 0.69, "LAK": 0.68, "HSE06": 0.7}}, {"line": "In 3d of atom 29", "is": "the nearest metal to an H on metal", "neighbours": "O at 2.18, 2.19, 2.30, 2.37 and 2.45 Å; H at 1.72 Å; nearest metal Ga at 3.10 Å", "from_the_defect_Å": 1.72, "in_the_perfect_film": "O at 2.10, 2.17, 2.22, 2.23, 2.26 and 2.44 Å; nearest metal Ga at 3.09 Å", "moved_from_there_Å": 0.15, "initial-state_shift_in_r²SCAN_eV": 0.16, "of_which_the_change_from_the_perfect_film_eV": -0.27, "shift_with_the_hole_eV": {"r²SCAN": 0.04, "LAK": 0.04, "HSE06": 0.0}}, {"line": "In 3d of atom 37", "is": "a metal with a share of the trapped electrons", "neighbours": "O at 2.13, 2.21, 2.28 and 2.31 Å; nearest metal Ga at 2.60 Å", "from_the_defect_Å": 1.92, "in_the_perfect_film": "O at 2.08, 2.08, 2.10, 2.17 and 2.30 Å; nearest metal In at 3.09 Å", "moved_from_there_Å": 0.22, "s_electrons_gained_in_r²SCAN": 0.13, "initial-state_shift_in_r²SCAN_eV": 0.35, "of_which_the_change_from_the_perfect_film_eV": 0.26, "shift_with_the_hole_eV": {"r²SCAN": -0.15, "LAK": -0.18, "HSE06": -0.21}}, {"line": "Ga 2p of atom 51", "is": "a metal with a share of the trapped electrons", "neighbours": "O at 1.82, 1.84 and 1.95 Å; nearest metal In at 2.60 Å", "from_the_defect_Å": 1.47, "in_the_perfect_film": "O at 1.82, 1.86, 1.89 and 1.89 Å; nearest metal In at 2.91 Å", "moved_from_there_Å": 1.71, "s_electrons_gained_in_r²SCAN": 0.1, "initial-state_shift_in_r²SCAN_eV": 0.14, "of_which_the_change_from_the_perfect_film_eV": 0.1, "shift_with_the_hole_eV": {"r²SCAN": -0.43, "LAK": -0.53, "HSE06": -0.48}}], "other_atoms_within_4_Å": {"columns": "the atom (and its neighbours), its distance from the defect in Å, its initial-state shift in r²SCAN, and the change in that from the perfect film, in eV", "rows": ["O 114 (InGaZn, was In2GaZn) 1.93 0.03 -0.26", "In 42 (4 O, was 5 O) 2.07 0.67 0.31", "O 128 (In3Ga) 2.82 0.23 -0.31", "O 97 (In3) 2.85 -0.27 -0.14", "O 108 (In2Ga) 2.85 -0.29 0.07", "O 166 (InGaZn2) 2.89 0.07 -0.20", "O 96 (In3, was In4) 2.93 0.35 -0.02", "O 79 (InGa2) 2.95 0.21 -0.04", "Zn 70 (4 O) 2.95 -0.46 -0.26", "O 120 (In2GaZn) 2.97 -0.07 -0.05", "O 100 (In3, was In3Ga) 3.03 -0.69 -0.88", "O 150 (In3Ga) 3.18 0.60 0.26", "O 99 (InGaZn) 3.24 0.11 0.01", "O 137 (In3) 3.39 -0.30 -0.13", "O 98 (In4) 3.43 0.18 -0.15", "O 126 (In2GaZn) 3.44 0.18 0.00", "In 23 (6 O) 3.50 -0.33 0.11", "In 5 (6 O) 3.52 -0.03 -0.10", "O 104 (InZn2) 3.69 -0.57 0.08", "Ga 58 (5 O) 3.70 0.47 0.36", "O 129 (InGaZn) 3.74 0.09 -0.20", "In 21 (4 O, was 5 O) 3.77 0.05 -0.35", "Zn 60 (4 O) 3.80 0.19 -0.10", "In 41 (6 O) 3.89 0.33 0.03", "O 80 (InGa2Zn) 3.91 0.45 0.03", "O 163 (InGaZn2) 3.95 -0.05 0.03"]}, "initial-state_shifts_in_r²SCAN_of_the_cell's_101_O": {"mean_change_from_the_perfect_film_of_the_19_within_4_Å_eV": -0.05, "greatest_eV": {"here": 0.71, "at_the_same_sites_in_the_perfect_film": 0.69}, "number_over_+0.8_eV": {"here": 0, "at_the_same_sites_in_the_perfect_film": 0}}, "rough_addition_to_the_shifts_beside_the_defect_if_it_were_alone,_with_no_background_or_free_carriers,_as_a_point_charge_in_the_film's_calculated_static_permittivity_eV": -0.18, "mean_seconds_for_one_hole_on_16_vCPUs,_with_the_last_two_starting_from_r²SCAN's_orbitals": {"the start in PBEsol": 248, "r²SCAN": 416, "LAK": 539, "HSE06": 2654}, "run_times": ["r²SCAN ground state, with core levels and field gradients, in VASP, 2 runs (174 atoms): 421 to 996 s each on 16 vCPUs (AMD EPYC).", "single points with a core hole in r²SCAN, then LAK, then HSE06, in VASP, 4 runs (174 atoms): 3,011 to 4,330 s each on 16 vCPUs (AMD EPYC, Intel Xeon).", "LAK ground state, with core levels and field gradients, in VASP (174 atoms): 914 s on 16 vCPUs (Intel Xeon).", "HSE06 ground state, with core levels and field gradients, in VASP (174 atoms): 3,385 s on 16 vCPUs (AMD EPYC)."]}